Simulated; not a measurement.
{"formula": "Eu3GaP3", "space_group": "Cmce", "property": "band gap", "method": {"name": "HSE06, without phonons or spin–orbit coupling", "program": "dft", "known_error": "In our tests HSE06 and r²SCAN disagreed on which magnets are half-metals, as on Co₂MnSi and Co₂FeSi, and we have no test of one spin's gap against measurement."}, "notes": ["The run keeps the crystal's symmetry, so it could miss a gap that needs orbitals or charges to order.", "HSE06 exaggerates a metal's splitting of the spins, and can make a half-metal of one that really has no such gap, or no moments.", "The remaining notes are on the crystal's structure and ground state.", "r²SCAN can make the volume of a compound of divalent Eu 5% too small."], "caution": "The crystal's structure or ground state is in some doubt; see the notes after the results.", "values": {"band_gap_eV": 0.0, "gap_of_one_spin_eV": 1.29}, "structure": {"cell": {"a": 18.212, "b": 6.179, "c": 12.072}, "sites": [["Eu", "8f", 0, 0.1836, 0.1472], ["Eu", "16g", 0.1759, 0.1952, 0.8678], ["Ga", "8d", 0.4129, 0, 0], ["P", "8f", 0, 0.2129, 0.3929], ["P", "16g", 0.1616, 0.2144, 0.6216]], "relaxed_in": "r²SCAN+rVV10", "starting_structure": "a measured one from the Crystallography Open Database"}, "ground_state": {"method": "r²SCAN+rVV10", "program": "dft", "energy_above_hull_meV_per_atom": 0, "band_gap_eV": 0.0, "magnetic_order": "ferromagnetic"}, "notes_on_the_results": {"notes": ["The bands touch, cross or nearly do, so any gap is under 0.05 eV.", "The band edges aren't followed once the gap has closed, so how far the bands overlap or have crossed is unknown.", "It is a half-metal in HSE06: the minority spin has a gap of 1.29 eV, with the Fermi level about 0.8 eV above the gap's lower edge.", "In r²SCAN+rVV10 it isn't a half-metal.", "The remaining notes are on the crystal's structure and ground state.", "Its volume ends 6% smaller than in the measured structure from which it began, which is beyond the usual error.", "r²SCAN puts europium's filled 4f states too high, which often closes a gap, and then makes its magnetic order unreliable. In that functional the crystal's electrons nearly fill whole bands, so the real one may well be a semiconductor.", "r²SCAN+rVV10 can choose the wrong magnetic order in a metal."]}, "run_times": {"this_property": ["HSE06 single point with band energies, 2 runs (28 atoms, 12 k-points, bands at 7 k-points, spin-polarised): 86 to 99 s each on 32 vCPUs (AMD EPYC).", "PBEsol+U single point, 2 runs (28 atoms, 6 k-points, spin-polarised): 15 to 22 s each on 4 vCPUs (AMD EPYC).", "PBEsol+U search for the lowest filling of the orbitals (28 atoms, 6 k-points, spin-polarised, light settings): 67 s on 4 vCPUs (AMD EPYC).", "Together these used 1.8 vCPU-hours."]}}